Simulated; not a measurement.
{"formula": "VO(SO4)", "space_group": "P4/n", "property": "relaxed structure and formation energy", "method": {"name": "r²SCAN+U+rVV10 (U = 1 eV on V)", "program": "dft", "known_error": "On oxides and halides with a U in our tests, it missed measured formation enthalpies by 0.03 eV per atom and volumes by 2% on average. Its competing phases and elements may have used one too. Put on one zero, their energies agreed within 0.13 meV per atom in nine of ten, but about one magnetic run in fifty ended in another state."}, "notes": ["A learned potential took the relaxation's first steps, and DFT finished it. No distortion of lower symmetry was looked for, except any that an order of spins or orbitals brings, so the crystal may be unstable against one.", "The hull is built from a list of measured and predicted phases of these elements, in the same method. Most of those were relaxed by a learned potential and then loosely by DFT, which in a few left the potential's cell as it was.", "The energies of the metals with a U, and of O₂, F₂ and Cl₂, each have a shift that is fitted to measured formation enthalpies.", "A label such as O1 counts that element's sites, in the structure's order.", "The formation energy is relative to V's fitted energy, orthorhombic S₈ and O₂'s fitted energy.", "A real form can lie above another if it is made at high pressure or temperature. DFT can also misrank two forms, as r²SCAN puts rutile above anatase, and hcp Co above bcc.", "In our tests on six oxides and oxyhalides of Ti or V with one d electron, the gap in r²SCAN with a U was 0.1 to 0.7 eV too narrow in three, but about 0.8 too wide in the three whose measured gaps are only 0.1 to 0.2 eV.", "r²SCAN+U+rVV10 can choose the wrong magnetic order, or give one to a crystal that really has none.", "A U can give moments to a compound with one d electron that really has none, as it does the metal SrVO₃, and VO₂, whose ions really pair."], "caution": "Some of these results are doubtful; see the notes after them.", "values": {"formation_energy_eV_per_atom": -1.902, "energy_above_hull_meV_per_atom": 11, "band_gap_eV": 1.77, "gap_is_direct": false, "least_direct_gap_eV": 1.95, "density_g_per_cm3": 3.52, "volume_Å3_per_atom": 10.98, "magnetic_order": "ferromagnetic", "kind_of_order_is_decided_in_this_method": false, "net_moment_μB_per_formula_unit": 1.0, "dimensions_of_bonding": 3, "is_polar": false, "nearest_neighbours_Å": {"S–O": 1.48, "V–O": 1.6}, "neighbours": {"V": "6 O (1 at 1.60, 4 at 2.00 and 1 at 2.36 Å) [VO₆ octahedron, uneven bonds, angles 80 to 100°]", "S": "4 O at 1.48 Å", "O1": "2 V at 1.60 and 2.36 Å (180° apart)", "O2": "1 S at 1.48 Å and 1 V at 2.00 Å (S–O–V 130°)"}, "shortest_distances_of_other_pairs_Å": {"V–V": 3.96}, "lowest_mixture_of_other_formulas": [{"formula": "V2(SO4)3", "space_group": "P2_1/c", "share_of_atoms": 0.607, "formation_energy_eV_per_atom": -1.841, "structure_is_from": "the Materials Project"}, {"formula": "V2O3(SO4)2", "space_group": "P2_1/c", "share_of_atoms": 0.268, "formation_energy_eV_per_atom": -1.806, "structure_is_from": "the Materials Project"}, {"formula": "V2O5", "space_group": "P4/n", "share_of_atoms": 0.125, "formation_energy_eV_per_atom": -2.272, "structure_is_from": "our own calculations"}], "energy_above_that_mixture_meV_per_atom": -17}, "measured": ["Measured at an unlisted temperature: a = 6.261 Å and c = 4.101 Å (Longo and Arnott, Journal of Solid State Chemistry 1, 394, 1970; COD 1528702). The relaxed volume is 4.4% smaller. In the measured cell, the relaxed fractional coordinates put every atom within 0.06 Å of its measured place.", "Measured: density 3.36 g/cm³ (α, powder, X-ray density).", "Measured on VOSO4 (phase not stated): formation enthalpy -1309 kJ/mol (298 K).", "Measured on VOSO4 (phase not stated): formation enthalpy -312.5 kcal/mol (298 K).", "Measured: volume 11.48 Å³/atom (diffraction)."], "structure": {"origin_choice": 2, "cell": {"a": 6.233, "c": 3.955}, "sites": [["V", "2c", 0.25, 0.25, 0.1258], ["S", "2a", 0.25, 0.75, 0], ["O", "2c", 0.25, 0.25, 0.7216], ["O", "8g", 0.0626, 0.7042, 0.7832]], "relaxed_in": "r²SCAN+U+rVV10 (U = 1 eV on V)", "before_relaxation": {"source": "a measured one from the Crystallography Open Database", "space_group": "P4/n", "origin_choice": 2, "cell": {"a": 6.261, "c": 4.101}, "sites": [["V", "2c", 0.25, 0.25, 0.1176], ["S", "2a", 0.25, 0.75, 0], ["O", "2c", 0.25, 0.25, 0.72], ["O", "8g", 0.067, 0.712, 0.785]]}}, "notes_on_the_results": {"notes": ["Through its 6 O, V shares corners with 2 V (V–O–V 180°) and 4 S. Through its 4 O, S shares corners with 4 V.", "The strongest bonds, judged by their lengths, form a three-dimensional network, which would be layers without the V–O bonds of 2.36 Å or more.", "The crystal lies 11 meV per atom above another structure of this formula, a measured one (COD 1557985) in space group Pnma. That structure has a formation energy of −1.913 eV per atom and 11.5 Å³ per atom, and is listed with 28 atoms in its primitive cell. On its own mesh of k-points, that structure's gap is 1.7 eV in r²SCAN+U+rVV10 (a full calculation may find another magnetic order, and a gap that differs by about 1 eV).", "The V₂O₅ in the mixture lies 12 meV per atom below a measured form, which is in space group Pmmn (COD 2020756).", "The relaxed crystal is itself among the listed phases, one from the Materials Project, and the Materials Project or the COD lists a sample in its space group.", "The magnetic order is undecided, since the lowest states are too close to rank with confidence.", "The gap depends on the order: in r²SCAN+U+rVV10 and on the same k-points, another state, with opposed spins and no net moment, has a gap that is 0.32 eV wider.", "Occupations of the d shells' natural orbitals, out of 1 for each spin, with U = 1 eV on V: V, majority 0.99, 0.36, 0.29 × 2, 0.22 and minority 0.31, 0.21 × 3, 0.08.", "The electrons with a U may settle in several states, and this is the lowest that a search found in this cell.", "The band gap is indirect, from Γ to M. Both edges of the gap belong to the majority spin. The least direct gap within one spin lies at a point near k = (0.2, 0.2, 0). Here k is in the reciprocal axes of the conventional cell."]}, "run_times": {"relaxation_and_ground_state": ["r²SCAN+U+rVV10 single point, 10 runs (14 atoms): from 5 s (45 k-points, spin-polarised, light settings) to 27 s (72 k-points, spin-polarised, light settings) on 4 vCPUs, summing to 2.1 min.", "r²SCAN+U+rVV10 single point, 11 runs (spin-polarised): from 4 s (28 atoms, 36 k-points, light settings) to 1.8 min (56 atoms, 96 k-points) on 16 vCPUs, summing to 3.4 min.", "r²SCAN+U+rVV10 search for the lowest filling of the orbitals, 2 runs (14 atoms, 16 k-points, spin-polarised, light settings): 14 to 26 s each on 4 vCPUs (Intel Xeon).", "r²SCAN+U+rVV10 relaxation (14 atoms, 54 k-points, spin-polarised, 9 steps): 8 s on 16 vCPUs (Intel Xeon).", "r²SCAN+U+rVV10 single point with band energies, 2 runs (14 atoms, 384 k-points, spin-polarised): 9 s (bands at 26 k-points) and 10 s (bands at 76 k-points) on 16 vCPUs (Intel Xeon).", "Together these used 72 vCPU-minutes."]}}